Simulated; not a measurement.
{"formula": "MnPd2Cu", "space_group": "I4/mmm", "property": "magnetic ground state among collinear orders", "method": {"name": "r²SCAN", "program": "dft", "known_error": "On metals of V to Ni other than oxides and halides in our tests, it told rightly whether a magnet has a net moment or is an antiferromagnet in 82 of 96, made strong magnets' net moments 14% too large on average, and gave moments to 13 of 22 that have no magnetic order. Its competing phases and elements may have used any of our builds. Put on one zero, their energies agreed within 0.13 meV per atom in nine of ten, but about one magnetic run in fifty ended in another state."}, "notes": ["The moments are spins alone, and a site's is that within a sphere whose radius is about 0.4 of its atom's shortest bond.", "Plain r²SCAN's moments in the antiferromagnetic metals that we tested were about right where the measured ones are large, but 1 to 2 μB too high where those are about 2 μB or less. Plain r²SCAN also gives moments, small or large, to many metals that have no magnetic order."], "caution": "Some of these results are doubtful; see the notes after them.", "values": {"magnetic_order": "antiferromagnetic", "kind_of_order_is_decided_in_this_method": true, "net_moment_μB_per_formula_unit": 0.0, "site_moments_μB": {"Mn": [4.13, -4.13]}, "list_of_orders": [{"order": "the ground state's order (spins opposed in none of the Mn–Mn pairs at 4.02 Å and all at 4.49 Å)", "energy_meV_per_magnetic_atom": -52}, {"order": "spins opposed in half of the Mn–Mn pairs at 4.02 Å and half at 4.49 Å", "energy_meV_per_magnetic_atom": -43}, {"order": "spins opposed in all of the Mn–Mn pairs at 4.02 Å and half at 4.49 Å", "energy_meV_per_magnetic_atom": -22}, {"order": "parallel spins", "energy_meV_per_magnetic_atom": 0}]}, "structure": {"cell": {"a": 4.023, "c": 6.946}, "sites": [["Mn", "2a", 0, 0, 0], ["Pd", "4d", 0, 0.5, 0.25], ["Cu", "2b", 0, 0, 0.5]], "relaxed_in": "r²SCAN", "starting_structure": "a calculated one from the Alexandria database"}, "ground_state": {"method": "r²SCAN", "program": "dft", "energy_above_hull_meV_per_atom": 11}, "notes_on_the_results": {"notes": ["By their coarse meshes of k-points, the list's energies can be several meV off.", "The crystal lies 11 meV per atom above another structure of this formula, one from OQMD in space group P4/mmm.", "Spins are parallel out to 4.02 Å, and opposed in all of the Mn–Mn pairs at 4.49 Å and in none at 5.69 Å. The spins form alternating (001) layers, 3.5 Å apart.", "This is the lowest state found from 13 collinear starts. The list's distances and energies, per Mn, are from rougher runs with fewer k-points, on one structure close to the final one. With the two compared states relaxed and with the full k-points, this state lies 11.3 meV per Mn below parallel spins."]}}